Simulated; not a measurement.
{"formula": "Zn3(BO3)(PO4)", "space_group": "Cm", "property": "spontaneous polarisation and its reversal", "method": {"name": "r²SCAN, by the Berry phase along a path from a relaxed non-polar structure, at 0 K", "program": "The DFT code, with our own scripts for that structure, the path, the branch and the barrier", "known_error": "The error of these figures isn't known, since our tests against measurement counted no such run."}, "notes": ["Of five far references that were found, DFT was given only the two that a learned potential, PET-OMat, chose after relaxing each itself. No value here is the potential's.", "References were sought only in the crystal's primitive cell. An antipolar order that needs a larger cell wasn't tried, and could lie far lower, even below the crystal.", "The search can miss a real ferroelectric, as in our tests it did NaNO₂, which reverses by turning its groups.", "The remaining notes are on the crystal's structure and ground state.", "The gap in r²SCAN is typically 20 to 30% too narrow, by our tests."], "caution": "Some of these results are doubtful; see the notes after them.", "values": {"spontaneous_polarisation_μC_per_cm2": null, "switching_barrier_upper_bound_meV_per_atom": null, "polar_well_depth_upper_bound_meV_per_atom": null, "ideal_switching_field_upper_bound_MV_per_cm": null}, "structure": {"cell": {"a": 9.727, "b": 12.738, "c": 4.891, "beta": 119.86}, "sites": [["Zn", "4b", 0, 0.1089, 0], ["Zn", "4b", 0.02, 0.363, 0.9976], ["Zn", "4b", 0.1911, 0.2493, 0.6926], ["B", "4b", 0.3603, 0.287, 0.3623], ["P", "2a", 0.1953, 0, 0.6937], ["P", "2a", 0.6498, 0, 0.6013], ["O", "2a", 0.0482, 0, 0.3604], ["O", "2a", 0.1471, 0, 0.95], ["O", "2a", 0.5678, 0, 0.2373], ["O", "2a", 0.8303, 0, 0.7387], ["O", "4b", 0.0996, 0.4003, 0.7034], ["O", "4b", 0.2087, 0.2825, 0.3156], ["O", "4b", 0.2918, 0.1005, 0.7286], ["O", "4b", 0.3864, 0.2798, 0.1091], ["O", "4b", 0.4886, 0.294, 0.6638]], "relaxed_in": "r²SCAN", "starting_structure": "a measured one from the Crystallography Open Database"}, "ground_state": {"method": "r²SCAN", "program": "dft", "energy_above_hull_meV_per_atom": 5, "magnetic_order": "none"}, "notes_on_the_results": {"notes": ["This run failed a check, so its figures are only in these notes, as calculated, and aren't given as values. The route that was found is so long and so high that it says little of the crystal's own polarisation.", "The polarisation came out as 47.2 μC/cm², along [−0.66 0 −1]. The polarisation is the change from the reference, a non-polar structure halfway to the reversed crystal, on the one branch that the Berry phase follows over 11 points of a path from there to the crystal, which are interpolated and not relaxed. It is the charge that this route carries, and one that moves other atoms, or turns whole molecules, can give another size or the opposite sign.", "Relaxed with its symmetry held, the reference has space group C2/m, and came out 311 meV per atom above the crystal.", "With its own axes and origin, it has a = 9.375 Å, b = 12.878 Å, c = 5.314 Å and beta = 113.79°, with Zn at 4e (0.25, 0.25, 0), Zn at 8j (0.1335, 0.114, 0.2878), B at 4h (0, 0.2468, 0.5), P at 4i (0.2109, 0, 0.8679), O at 4g (0, 0.2077, 0), O at 4i (0.0311, 0, 0.7696), O at 4i (0.2507, 0, 0.6117), O at 8j (0.1457, 0.237, 0.5864) and O at 8j (0.2259, 0.4049, 0.9421).", "From the reference to the crystal, the crystal's sites move along the polarisation by Zn1 +0.30, Zn2 +1.79, Zn3 −0.44, B +0.57, P1 −0.65, P2 +0.15, O1 −0.77, O2 +0.05, O3 +0.47, O4 +0.32, O5 +0.01, O6 +0.38, O7 −1.02, O8 +0.04 and O9 +0.55 Å, measured from the mean of the O atoms. The largest shift in any direction is 2.15 Å, of Zn.", "Barrier to reversal: at most 388 meV per atom, at 57% of the way from the crystal to the reference. The points between the two are interpolated and not relaxed, so the hump may be far smaller or absent on a better path, and another route could be easier. Without the hump, the barrier would be the reference's own height.", "Ideal switching field: at most 292 MV/cm, from the path's steepest slope of the energy against the polarisation, with the whole crystal turning over at once. Real crystals switch at far lower fields, by moving the walls between domains, if they don't break down first.", "The path has a gap at every point that was calculated, and the reference's is 2.75 eV.", "Another reference, in space group C2/m, lies 602 meV per atom above the crystal. It gives no polarisation, since it has no gap, or one under 0.15 eV, in r²SCAN (whose gaps are usually too narrow).", "The search found only far references, which take a large shear, or a shift of over 1.2 Å for some atom or 0.56 Å as a root mean square. A real crystal may well not switch by so long a route.", "A path with a barrier of over 300 meV per atom doesn't show that a field could reverse the crystal."]}, "run_times": {"this_property": ["The learned potential PET-OMat, screening of polarisation-switching paths (24 atoms, 5 paths): 60 s on 4 vCPUs (AMD EPYC).", "r²SCAN relaxation, 5 runs (24 atoms): from 8 s (45 k-points, 2 steps) to 31 s (324 k-points, 5 steps) on 16 vCPUs, summing to 1.7 min.", "r²SCAN single point (24 atoms, 144 k-points): 10 s on 16 vCPUs (AMD EPYC).", "r²SCAN single point with band energies (24 atoms, 45 k-points, bands at 97 k-points): 11 s on 16 vCPUs (AMD EPYC).", "r²SCAN single point with band energies (24 atoms, 45 k-points, bands at 6 k-points): 16 s on 4 vCPUs (AMD EPYC).", "r²SCAN single point with Berry-phase polarisation, 11 runs (24 atoms, 45 k-points): 51 to 98 s each on 4 vCPUs (AMD EPYC), summing to 14 min.", "Together these used 96 vCPU-minutes."]}}